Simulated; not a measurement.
{"film": "amorphous Ga–Zn oxide (Ga:Zn = 5:1)", "defect": "one added H", "method": "Plane-wave PAW DFT in VASP 6.6.1, with the potentials In_d, Ga_d_GW, Zn, O and H, at 450 eV, in a periodic amorphous cell of about 72 metal atoms, made self-consistent at the one k-point (¼, ¼, ¼). Each run begins with a rough one in PBEsol, which in a charged cell gives a BRMIX warning, as it starts from neutral atoms. Every run is a single point at a structure that r²SCAN relaxed in our DFT code, in a cell that a learned potential had quenched. A defect's structure is a minimum from a search about one site. It needn't be the lowest there, nor its charge the stable one. The cell has one defect for about 100 O, and a uniform background cancels any charge. Its O are matched to the perfect film's by the least movement, which also names any vacant site, and a distance from the defect is from the nearest of that site and its H. r²SCAN and LAK are meta-GGAs, and HSE06 is a screened hybrid. A shift is a core electron's binding energy, as XPS sees it, less its element's mean in the perfect cell. An initial-state shift has no hole, and is that of the depth of r²SCAN's 1s level, for the metals too. A shift with the hole comes from the cost in total energy of taking an electron from one atom's O 1s, In 3d, Ga 2p or Zn 2p shell and out of the cell, while the valence electrons relax, without spin, and the atoms and the other core electrons are held. That cost less the 1s level's depth is set against its mean over eight O, or two atoms of that metal, drawn at random from the perfect cell, and the difference is added to the initial-state shift. A defect's cell is aligned with the perfect one on the levels of the half of the atoms that lie furthest from the defect. The atoms described are any hydroxyl's O, the nearest metal to any H on metal and, where electrons are trapped, the nearby metal or pair of metals whose spheres gain most s electrons in r²SCAN. Beside an H, those must also match the metals that hold the electrons in our DFT code. If that leaves no O or no metal, the most changed one is added, which is that within 4 Å whose 1s level the defect moves most, up or down. In, Ga and Zn count as bonded to O within 2.65, 2.35 and 2.5 Å, and to H within 2.45, 2.2 and 2.25, and H to O within 1.3.", "film's_making": "The film is modelled by 8 cubic, periodic and stoichiometric cells of 174 atoms, with no surface and no hydrogen of their own. A learned potential cooled each from a melt, at 10 K/ps from 1,900 to 700 K, at no pressure. r²SCAN relaxed the cells to zero pressure, though a cube keeps a shear stress of about 1 GPa, and aged them: it put a vacancy (neutral, and +2) or a proton at each O, or a hydride beside each metal atom, relaxed, undid that and relaxed again, and kept any form that was over 0.04 eV lower with no O–O or metal–metal bond. A wider search can still find lower ones. A sputtered or ALD film isn't made so, and its structure may differ.", "known_errors": "An initial-state shift can have the wrong sign beside a defect: in our first 450 or so defects, r²SCAN's hole added 0.4 to 1.0 eV at a hydroxyl, and took 0.3 to 1.0 eV from a metal with trapped electrons, 0.2 ± 0.1 from a hydride's metal and 0.1 ± 0.2 from an O beside a vacancy. Beside a charged defect that was alone, with no free carriers, the shifts would be roughly 0.2 eV higher for each positive charge and lower for each negative one, which can be 100% of them, and that isn't added. The few drawn atoms leave the zero of the shifts with a hole unsure by about 0.04 eV, or 8% of a shift of 0.5 eV. In five defects' cells, a cutoff of 600 eV or four k-points moved r²SCAN's shifts by at most 0.01 eV, or 2% of their mean size. Between gases, such shifts were within about 5% of those of PySCF with all electrons, though each metal had only two or three gases. No larger cell was tried, and no second code has repeated a film.", "lab_check": "Against hydroxyls' measured O 1s shifts in eight crystalline hydroxides and oxyhydroxides, r²SCAN's were 14% (0.16 eV) off on average, mostly too small, which passes our bar of 25%. LAK's and HSE06's were 12% off. In amorphous InGaZnO₄, ZnGa₂O₄ and ZnAl₂O₄, seven separations of O 1s from a metal's line, less the same in that metal's own oxide, were 92% (0.23 eV) off in r²SCAN, which misses that bar, though the sources themselves scatter by 0.1 to 0.3 eV. The shifts of metal–metal bonds in GaSe and InSe had the right sign and were 33% too small, but are too few for a test. No shift at a vacancy or a hydride was checked.", "series": "XPS shifts: added H atoms in amorphous Ga–Zn oxide (Ga:Zn = 5:1)", "cell": {"name": "cell 8, site 133", "atoms_with_no_defect": "Ga60 Zn12 O102", "side_Å": 12.8, "film's_density_g/cm³": 5.2}, "charge": "+1", "hydrogen_is": "a hydroxyl", "atoms_within_4_Å_of_the_defect_or_described_below,_by_their_numbers_in_this_cell,_xyz_in_Å": "H 174: 0.00 0.00 0.00; O 140: 0.27 -0.42 0.85; O 142: 0.41 0.39 -1.79; Ga 23: 1.31 0.94 1.69; Ga 25: 0.86 -2.23 0.11; O 116: -0.82 -2.26 -0.72; Ga 37: 2.24 0.47 -1.19; O 154: 1.96 1.72 0.16; Zn 70: -0.93 -0.88 -2.31; O 133: 2.36 -1.39 -0.71; O 87: -2.63 -0.26 -1.46; Ga 6: -0.36 2.01 -2.28; Ga 8: -2.56 -1.82 -0.16; O 141: -2.83 -0.70 1.29; O 72: -1.77 2.53 -1.18; Ga 4: -1.81 -0.92 2.80; O 125: -0.04 -0.97 3.38; O 84: 0.43 1.76 3.08; O 164: -0.09 3.57 0.93; O 110: -2.63 2.08 1.60; O 172: 1.18 -3.11 1.76; Ga 29: -1.86 3.31 0.52; O 94: 2.81 0.47 2.61; Ga 21: -3.24 1.44 -1.66; O 158: 0.95 3.23 -2.13", "about_this_form": ["A wider search in r²SCAN has since found a lower form at this site and charge."], "atoms": [{"line": "O 1s of atom 140", "is": "a hydroxyl's O", "neighbours_(and_how_many_O_each_metal_has)": "Ga at 1.90 Å (4 O), Ga at 2.04 Å (5 O); H at 0.982 Å", "from_the_defect_Å": 0.98, "in_the_perfect_film": "Ga at 1.87 Å (4 O), Ga at 1.95 Å (5 O), Ga at 2.02 Å (5 O)", "moved_from_there_Å": 0.45, "initial-state_shift_in_r²SCAN_eV": 1.06, "of_which_the_change_from_the_perfect_film_eV": 0.94, "shift_with_the_hole_eV": {"r²SCAN": 1.57, "LAK": 1.72, "HSE06": 1.6}}, {"line": "Ga 2p of atom 4", "is": "the most changed metal within 4 Å", "neighbours": "O at 1.83, 1.83, 1.87 and 1.90 Å; nearest metal Ga at 2.89 Å", "from_the_defect_Å": 3.46, "in_the_perfect_film": "O at 1.88, 1.89, 1.93, 2.01 and 2.02 Å; nearest metal Ga at 2.92 Å", "moved_from_there_Å": 0.48, "initial-state_shift_in_r²SCAN_eV": 0.64, "of_which_the_change_from_the_perfect_film_eV": 0.37, "shift_with_the_hole_eV": {"r²SCAN": 0.63, "LAK": 0.68, "HSE06": 0.68}}], "other_atoms_within_4_Å": {"columns": "the atom (and its neighbours), its distance from the defect in Å, its initial-state shift in r²SCAN, and the change in that from the perfect film, in eV", "rows": ["O 142 (Ga2Zn) 1.88 0.37 0.32", "Ga 23 (4 O) 2.34 0.31 0.27", "Ga 25 (5 O) 2.39 0.58 0.19", "O 116 (Ga2Zn2) 2.51 0.54 0.14", "Ga 37 (4 O) 2.58 0.43 0.21", "O 154 (Ga2Zn) 2.62 -0.08 0.08", "Zn 70 (4 O) 2.64 0.64 0.24", "O 133 (Ga3) 2.83 0.85 0.05", "O 87 (Ga2Zn) 3.02 -0.14 0.12", "Ga 6 (4 O) 3.07 0.20 0.12", "Ga 8 (5 O) 3.15 0.34 0.18", "O 141 (Ga3) 3.19 0.79 0.48", "O 72 (Ga3) 3.30 0.48 0.03", "O 125 (Ga3, was Ga4) 3.52 0.12 0.29", "O 84 (Ga3) 3.57 0.33 0.19", "O 164 (Ga2Zn) 3.69 -0.05 0.04", "O 110 (Ga3) 3.71 -0.21 0.14", "O 172 (Ga3) 3.76 0.72 0.13", "Ga 29 (4 O) 3.83 0.14 0.04", "O 94 (Ga3) 3.87 0.16 0.19", "Ga 21 (4 O) 3.91 0.03 0.05", "O 158 (Ga2Zn) 3.99 0.05 0.02"]}, "initial-state_shifts_in_r²SCAN_of_the_cell's_101_O_other_than_a_hydroxyl's": {"mean_change_from_the_perfect_film_of_the_14_within_4_Å_eV": 0.16, "greatest_eV": {"here": 0.99, "at_the_same_sites_in_the_perfect_film": 0.9}, "number_over_+0.8_eV": {"here": 4, "at_the_same_sites_in_the_perfect_film": 2}}, "rough_addition_to_the_shifts_beside_the_defect_if_it_were_alone,_with_no_background_or_free_carriers,_as_a_point_charge_in_the_film's_calculated_static_permittivity_eV": 0.24, "mean_seconds_for_one_hole_on_16_vCPUs,_with_the_last_two_starting_from_r²SCAN's_orbitals": {"the start in PBEsol": 268, "r²SCAN": 293, "LAK": 296, "HSE06": 3030}, "run_times": ["r²SCAN ground state, with core levels and field gradients, in VASP, 2 runs (174 to 175 atoms): 592 to 838 s each on 16 vCPUs (Intel Xeon).", "single points with a core hole in r²SCAN, then LAK, then HSE06, in VASP, 2 runs (175 atoms): 3,674 to 4,104 s each on 16 vCPUs (Intel Xeon).", "LAK ground state, with core levels and field gradients, in VASP (175 atoms): 745 s on 16 vCPUs (Intel Xeon).", "HSE06 ground state, with core levels and field gradients, in VASP (175 atoms): 3,237 s on 16 vCPUs (Intel Xeon)."]}